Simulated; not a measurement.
{"formula": "Bi4SnTe7", "space_group": "P-3m1", "property": "effective masses", "method": {"name": "r²SCAN+rVV10 without spin–orbit coupling or phonons, as the bare bands' conductivity masses, averaged over each edge's carriers at 300 K", "program": "The DFT code and BoltzTraP2 26.3.1", "known_error": "In our tests on two lead chalcogenides, of whose gaps spin–orbit coupling takes much, masses without it were about four times the measured ones or more."}, "notes": ["A carrier's mass is the harmonic mean over directions.", "The distance to the next band is the least at one k-point, among the states within 0.1 eV of the edge.", "The remaining notes are on the crystal's structure and ground state.", "Without spin–orbit coupling, the gap in r²SCAN+rVV10 of a compound of Pb, Bi or Po can be far wider than the real one, as it is in PbTe and Bi₂Te₃.", "With spin–orbit coupling a gap in r²SCAN+rVV10 is usually too narrow, so it needn't be nearer the real one than the gap without."], "caution": "Some of these results are doubtful; see the notes after them.", "values": {"electron_mass_mₑ": 0.26, "electron_masses_by_direction_mₑ": {"in the ab plane": 0.19, "along c": 1.5}, "electron_density_of_states_mass_mₑ": 0.27, "effective_density_of_conduction_states_at_300_K_per_cm3": 3.5e+18, "conduction_bottom_at": "A", "distance_to_the_next_conduction_band_eV": 0.11, "hole_mass_mₑ": 0.33, "hole_masses_by_direction_mₑ": {"in the ab plane": 0.28, "along c": 0.49}, "hole_density_of_states_mass_mₑ": 0.5, "effective_density_of_valence_states_at_300_K_per_cm3": 9e+18, "valence_top_at": "A", "distance_to_the_next_valence_band_eV": 0.05}, "structure": {"cell": {"a": 4.407, "c": 24.574}, "sites": [["Bi", "2d", "1/3", "2/3", 0.159], ["Bi", "2d", "1/3", "2/3", 0.4172], ["Sn", "1a", 0, 0, 0], ["Te", "1b", 0, 0, 0.5], ["Te", "2c", 0, 0, 0.2281], ["Te", "2d", "1/3", "2/3", 0.6523], ["Te", "2d", "1/3", "2/3", 0.9246]], "relaxed_in": "r²SCAN+rVV10", "starting_structure": "a calculated one from the Materials Project"}, "ground_state": {"method": "r²SCAN+rVV10", "program": "dft", "energy_above_hull_meV_per_atom": 1, "magnetic_order": "none"}, "notes_on_the_results": {"notes": ["Spin–orbit coupling, which is left out, takes much of HSE06's gap, so the real masses may be far from these, and even several times lighter.", "With spin–orbit coupling HSE06 leaves little or no gap, so the real crystal may be a semimetal without these band edges."]}, "run_times": {"this_property": ["r²SCAN+rVV10 single point with band energies, 6 runs (12 atoms, 98 k-points): from 9 s (bands at 27 k-points) to 28 s (bands at 254 k-points) on 16 vCPUs (AMD EPYC), summing to 2.1 min.", "BoltzTraP2, band interpolation and Boltzmann transport (12 atoms, 9 bands, 630 irreducible k-points): 30 s on 4 vCPUs (AMD EPYC).", "Together these used 35 vCPU-minutes."]}}